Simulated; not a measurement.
{"formula": "Zr3VCo8", "space_group": "R3m", "property": "electric field gradients and quadrupole couplings", "method": {"name": "r²SCAN", "program": "dft", "known_error": "In our tests on 74 crystals, none a known magnet or with a U, 83 quadrupole couplings lay typically 10% from the measured ones, but small ones can be far off, and in four salts with nearly degenerate d orbitals Fe's Mössbauer splittings were mostly 1.6 to 3 times too large."}, "notes": ["The gradients are for atoms at rest. Vzz is the tensor's principal value of largest size. A coupling is the size of eQVzz/h, for the isotope's tabulated quadrupole moment Q (Stone, IAEA, INDC(NDS)-0833, 2021). A site's number counts its element's sites in the structure's order.", "The gradients are those of the magnetic state, whose order, uneven filling of the orbitals or slight distortion can give a site a gradient or an asymmetry that the structure's symmetry forbids. Where it makes a site's atoms differ, the largest is given. An NQR line leaves out the hyperfine field of that order, which would split it.", "The remaining notes are on the crystal's structure and ground state.", "r²SCAN puts the magnetic metals Cr, Fe and Co too low in energy beside many of their compounds, so one that has been made can seem unstable, most of all where that element is among its competing phases.", "r²SCAN can give a metal moments that are too large, or that the real one lacks, and can choose the wrong order."], "caution": "Some of these results are doubtful; see the notes after them.", "structure": {"cell": {"a": 4.848, "c": 23.82}, "sites": [["Zr", "3a", 0, 0, 0], ["Zr", "3a", 0, 0, 0.1283], ["Zr", "3a", 0, 0, 0.5111], ["V", "3a", 0, 0, 0.6312], ["Co", "3a", 0, 0, 0.3169], ["Co", "3a", 0, 0, 0.8175], ["Co", "9b", 0.1674, 0.8326, 0.4003], ["Co", "9b", 0.1673, 0.8327, 0.9008]], "relaxed_in": "r²SCAN", "starting_structure": "a calculated one from the Alexandria database"}, "values": {"sites": {"Zr1": {"Vzz_1e21_V_per_m2": 1.63, "asymmetry": 0.0, "isotope": "91Zr", "quadrupole_coupling_size_MHz": 6.96, "highest_NQR_line_MHz": 2.09}, "Zr2": {"Vzz_1e21_V_per_m2": 0.55, "asymmetry": 0.0, "isotope": "91Zr", "quadrupole_coupling_size_MHz": 2.36, "highest_NQR_line_MHz": 0.707}, "Zr3": {"Vzz_1e21_V_per_m2": 0.01}, "V": {"Vzz_1e21_V_per_m2": 0.06, "asymmetry": 0.0, "Vzz_axis": "along c (towards a neighbouring Zr)", "isotope": "51V", "quadrupole_coupling_size_MHz": 0.074, "highest_NQR_line_MHz": 0.016}, "Co1": {"Vzz_1e21_V_per_m2": -3.88, "asymmetry": 0.0, "isotope": "59Co", "quadrupole_coupling_size_MHz": 39.4, "highest_NQR_line_MHz": 8.45}, "Co2": {"Vzz_1e21_V_per_m2": -4.29, "asymmetry": 0.0, "isotope": "59Co", "quadrupole_coupling_size_MHz": 43.5, "highest_NQR_line_MHz": 9.33}, "Co3": {"Vzz_1e21_V_per_m2": -4.59, "asymmetry": 0.0, "isotope": "59Co", "quadrupole_coupling_size_MHz": 46.7, "highest_NQR_line_MHz": 10.0}, "Co4": {"Vzz_1e21_V_per_m2": -3.7, "asymmetry": 0.14, "isotope": "59Co", "quadrupole_coupling_size_MHz": 37.6, "highest_NQR_line_MHz": 8.05}}}, "ground_state": {"method": "r²SCAN", "program": "dft", "energy_above_hull_meV_per_atom": 59, "magnetic_order": "ferromagnetic"}, "notes_on_the_results": {"notes": ["By Löwdin's projections, V's d orbitals hold 3.87 electrons, and dxy + dx²−y² − (dxz + dyz)/2 − dz² is +0.01, with z along the axis of Vzz. These counts move charge from anions to cations, so they compare only between sites with like neighbours, and to about 0.03 electron. A positive imbalance makes Vzz more positive, but uneven p orbitals, which aren't counted, often outweigh it.", "At Zr1, Zr2, Zr3, Co1, Co2, Co3 and Co4, a coarser mesh of k-points may change the gradient by up to a quarter, or by 0.04 × 10²¹ V/m² where it is small.", "At Zr3 the asymmetry comes out as 0.00, and 91Zr's coupling and highest NQR line as 0.047 and 0.014 MHz. Only Vzz is given as a value, and it shows only that the gradient is near zero, since in a metal so small a one may be mostly the k-mesh's noise."]}, "run_times": {"this_property": ["r²SCAN single point with electric field gradients, 2 runs (12 atoms, spin-polarised): 28 s (500 k-points) and 57 s (1,323 k-points) on 16 vCPUs (AMD EPYC).", "r²SCAN single point (12 atoms, 500 k-points, spin-polarised): 31 s on 16 vCPUs (AMD EPYC).", "Together these used 31 vCPU-minutes."]}}